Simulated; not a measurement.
{"capacitor": "A film of polar (Pca2₁) Hf₀.₅Zr₀.₅O₂ (001), 8 cation planes thick, at the polar bulk's lattice, between Au(111) electrodes", "model": "It's a periodic stack at 0 K, which starts as one domain with abrupt, coherent interfaces, though the search may move their outermost anions. One slab of the electrode joins the film's top to the next image's bottom, which shorts the capacitor. The cell's area is 79.2 Å², each plane has 6 of the film's cations, and the electrodes are strained onto it. The alloy is one ordered arrangement, with the same composition in every layer, so its gap can differ from a random alloy's. Unless a change is named, the film starts stoichiometric, with each face ending in half of a plane of O, one for each outermost cation. Polarisation is counted from the cubic fluorite's, with every O kept between its two planes of cations.", "method": "Plane-wave PAW DFT in VASP 6.6.1 at 520 eV, with 2 irreducible k-points, Gaussian smearing of 0.15 eV and no spin. For each face the learned potential PET-MAD proposed structures, from a basin-hopping search of the registry and the outermost atoms' places, at one orientation of the electrode. Where it found several low ones, they were ranked by three DFT steps each, in a film of 6 cation planes whose middle was held as in the bulk. The whole stack's atoms and its third cell vector were then relaxed in r²SCAN+rVV10, with PET-MAD proposing the steps. Every other method is a single point on that structure. A barrier is the distance from the Fermi level to the film's band edge, extrapolated to its outermost cations along the straight line of the electrostatic potential at its middle's atoms, whose slope is the field. In a polar (001) fluorite that line is fitted with a tail from each face, which falls to 31% a plane, so its field is the one that the middle would have without the faces' distortions. r²SCAN+rVV10's edges are those of a crystal that repeats the film's middle, on a Γ-centred mesh and without spin–orbit coupling. Each other method's edges are those, moved by its difference from r²SCAN+rVV10 in the bulk. r²SCAN+rVV10, PBEsol, LDA and RPBE, whose gaps are too small, are each self-consistent in the whole stack, as is TASK, whose gap is wider. The values with HSE06's edges keep r²SCAN+rVV10's potential and Fermi level in the stack. The polarisation is the Berry phase of the crystal that repeats the middle, and the displacement field adds the electrons' response to the film's field, by PBEsol's optical permittivity. A layer's offset is null where it lacks a fifth or more of the bulk's anions. A contact is a pair within 1.2 times the sum of its covalent radii, and isn't a bond where anions lie between two metals.", "known_errors": "These ideal interfaces miss our marks against measured ones, which are rough, oxidised and full of defects. Our 52 barriers with HSE06's edges are a mean of 0.6 eV (28%) off, counting three that we couldn't calculate as wholly wrong, and their changes between electrodes 0.47 eV (94%), with 71% of signs right. In GaN the Fermi level always came out too near the valence band, by up to 1.2 eV. In our own tests, HSE06 in the whole stack differed from its edges alone by a mean of 0.15 eV, and by up to 0.7 (25%). An electrode twice as thick moved two stacks' barriers by up to 0.07 eV (3%), and Quantum ESPRESSO matched VASP's PBEsol barriers to a mean of 0.01 eV (under 1%). The barriers' changes on switching also miss our mark. Eight are a mean of 0.7 eV (130%) from measured ones, which is worse than guessing no change. SrRuO₃'s screening length on BaTiO₃ is 2.1 and 3.4 times two measured ones. An electrode twice as thick moved two stacks' changes by 0.05 eV (14 and 10%). Faces of nearly the same energy can have very different barriers, and the search can miss a lower one. Between HfO₂, Hf₀.₅Zr₀.₅O₂ and ZrO₂ on one electrode, beyond the usual shift between those films, 30% of the barriers differed by over 0.25 eV (14% of their mean), and the worst by 2.5 eV, which can reverse the change on switching. So such a difference may come from the face that was found, and not from the film or electrode.", "numerical_checks": "The relaxation took 16 DFT points, and left a largest force of 0.022 eV/Å. With the faces' tails fitted, r²SCAN+rVV10's voltage across the film, as the top's barrier less the bottom's, is 0.13 V, where a plain line gives -0.02. A single point with spin ended with no moment over 0.05 µB. A finer k-mesh moves PBEsol's barriers by up to 0.004 eV (0.1% of its gap), and the voltage across the film from 0.100 to 0.098 V (by 2%).", "the_film's_bulk": {"lattice": "stress-free", "atoms_in_its_cell": 12, "that_cell's_r²SCAN+rVV10_edges_A": [5.245, 5.035, 5.057], "angles_deg": [90.0, 90.0, 90.0], "gaps_eV": {"r²SCAN+rVV10": 4.59, "PBEsol": 4.03, "LDA": 3.97, "RPBE": 4.14, "TASK": 5.33, "HSE06": 5.75}, "the_polar_phase's_r²SCAN+rVV10_polarisation_across_the_film_uC_per_cm2": 54.7, "its_PBEsol_optical_permittivity": 5.22}, "the_electrodes": {"crystal": "fcc Au", "face": "Au(111)", "r²SCAN+rVV10_bulk_a_b_c_A": [4.112, 4.112, 4.112], "principal_strains_to_fit_the_film_percent": [4.1, 3.9], "atomic_planes": 5, "atoms_in_its_first_plane": {"Au": 10}}, "on_switching": {"about": "The downward state is the upward one inverted. Each polarity has its own lowest interfaces, so these include any change in their bonding or registry, which a real electrode may not follow. The effective screening length is ε₀ times the barrier's change over the displacement field's, and is negative where that bonding outweighs the imperfect screening.", "either_electrode": {"electron_barrier_with_the_polarisation_pointing_away_less_towards_it_eV": {"r²SCAN+rVV10": -0.13, "PBEsol": -0.1, "LDA": -0.08, "RPBE": -0.1, "TASK": -0.11, "the_methods_agree_in_sign": "yes", "PBEsol_on_a_finer_k-mesh": -0.1}, "r²SCAN+rVV10_effective_screening_length_A": -0.01}}, "polarised_upwards": {"outcome": "It stays polar, with 102% of the bulk's polarisation across its middle.", "between_the_outermost_cation_planes_A": 17.64, "barriers_at_the_bottom_and_top_eV": {"HSE06's edges on r²SCAN+rVV10's line-up": {"for_electrons": [3.31, 3.44], "for_holes": [2.52, 2.39]}, "r²SCAN+rVV10": {"for_electrons": [2.89, 3.02], "for_holes": [1.79, 1.66]}, "PBEsol": {"for_electrons": [2.6, 2.7], "for_holes": [1.5, 1.4]}, "LDA": {"for_electrons": [2.55, 2.64], "for_holes": [1.5, 1.42]}, "RPBE": {"for_electrons": [2.65, 2.75], "for_holes": [1.57, 1.47]}, "TASK": {"for_electrons": [3.36, 3.46], "for_holes": [2.05, 1.94]}, "PBEsol_on_a_finer_k-mesh": {"for_electrons": [2.6, 2.7], "for_holes": [1.51, 1.41]}}, "upward_field_in_the_film_MV_per_cm": {"r²SCAN+rVV10": 0.7, "PBEsol": 0.6, "LDA": 0.5, "RPBE": 0.6, "TASK": 0.6}, "r²SCAN+rVV10_in_the_middle": {"upward_polarisation_of_its_structure_at_no_field_uC_per_cm2": 55.9, "upward_displacement_field_uC_per_cm2": 56.2, "strain_across_the_film_percent": -0.4}, "r²SCAN+rVV10_cation_planes_from_the_bottom": {"height_A": [0.0, 2.7, 5.23, 7.76, 10.28, 12.79, 15.28, 17.64], "cations'_offset_above_their_layer's_anions_A": [null, 0.37, 0.29, 0.3, 0.3, 0.31, 0.35, null], "that_offset_in_the_bulk_A": [0.29, 0.29, 0.29, 0.29, 0.29, 0.29, 0.29, 0.29], "states_at_the_Fermi_level_per_eV_and_cation": [0.0093, 0.00081, 5.8e-05, 9e-06, 3.4e-05, 0.00031, 0.0026, 0.042], "nearest_phase_of_each_pair_of_neighbouring_layers": ["polar upwards", "polar upwards", "polar upwards", "polar upwards", "polar upwards", "polar upwards", "polar upwards, but distorted"], "cations'_mean_Bader_charge_e": [2.61, 2.67, 2.68, 2.68, 2.68, 2.68, 2.67, 2.55]}, "r²SCAN+rVV10_interfaces": {"bottom": {"outermost_cations_to_the_electrode's_first_plane_A": 3.29, "that_plane's_buckling_A": 0.1, "outermost_non-metals'_heights_beyond_those_cations_A": {"O": [1.14, 1.15, 1.15, 1.15, 1.22, 1.23]}, "contacts_from_the_film_to_the_electrode": [{"pair": "O–Au", "per_nm2": 6.3, "shortest_and_mean_A": [2.12, 2.18]}, {"pair": "Zr–Au", "per_nm2": 5.0, "shortest_and_mean_A": [3.45, 3.61]}, {"pair": "Hf–Au", "per_nm2": 3.8, "shortest_and_mean_A": [3.45, 3.55]}], "the_film_is_reconstructed_here": "Its atoms under the outermost cations lie up to 1.4 Å from the bulk's sites.", "Bader_charge_of_the_electrode's_nearer_half_e_per_nm2": 1.79, "outermost_non-metals'_mean_Bader_charges_e": {"O": -1.21}, "search": "PET-MAD relaxed 192 structures, and DFT tried 4. In J/m² over the chosen one they had 0.02, 0.00, 0.07, 0.15 in r²SCAN+rVV10, roughly, and -0.01, 0.00, 0.08, 0.13 on PET-MAD."}, "top": {"outermost_cations_to_the_electrode's_first_plane_A": 2.68, "that_plane's_buckling_A": 0.56, "outermost_non-metals'_heights_beyond_those_cations_A": {"O": [0.03, 0.12, 0.26, 0.31, 0.32, 0.37]}, "contacts_from_the_film_to_the_electrode": [{"pair": "Hf–Au", "per_nm2": 11.4, "shortest_and_mean_A": [2.85, 3.26]}, {"pair": "Zr–Au", "per_nm2": 11.4, "shortest_and_mean_A": [2.93, 3.24]}], "Bader_charge_of_the_electrode's_nearer_half_e_per_nm2": -2.34, "outermost_non-metals'_mean_Bader_charges_e": {"O": -1.26}, "search": "PET-MAD relaxed 192 structures, and DFT tried 4. In J/m² over the chosen one they had 0.00, 0.02, 0.20, 0.18 in r²SCAN+rVV10, roughly, and 0.00, 0.11, 0.15, 0.17 on PET-MAD."}}, "r²SCAN+rVV10_structure": {"formula": "O96Hf24Zr24Au50", "cell_A": [[5.245, 0.0, 0.0], [0.005, 15.105, 0.0], [-0.097, 1.781, 32.662]], "only_these_atoms_are_printed": "those from 0.7 Å inside the outermost cations' planes to 3.7 Å outside", "atoms_x_y_z_A": "Au 3.64 13.95 -3.34; Au 3.61 5.43 -3.33; Au 1.06 0.27 -3.31; Au 3.76 11.11 -3.30; Au 0.94 4.04 -3.30; Au 1.18 9.76 -3.29; Au 3.74 8.27 -3.29; Au 1.05 12.52 -3.27; Au 1.06 6.88 -3.27; Au 3.65 2.43 -3.24; O 3.54 1.75 -1.23; O 0.90 0.62 -1.22; O 0.85 3.76 -1.15; O 1.11 8.34 -1.15; O 3.51 13.76 -1.15; O 3.75 9.10 -1.14; O 1.18 11.35 -0.36; O 3.74 6.03 -0.35; Zr 1.82 2.15 -0.20; Hf 4.45 0.23 -0.17; Zr 2.69 7.72 -0.05; Hf 0.08 9.70 -0.02; Zr 2.72 12.51 0.19; Hf 0.06 4.93 0.24; Hf 0.19 2.40 17.60; Hf 0.18 12.45 17.62; Hf 0.16 7.43 17.63; Zr 2.80 15.04 17.64; Zr 2.78 5.02 17.65; O 2.10 1.78 17.67; Zr 2.79 10.05 17.69; O 4.68 0.59 17.76; O 2.07 6.86 17.89; O 2.05 11.84 17.95; O 4.68 5.63 17.96; O 4.67 10.67 18.01; Au 5.19 13.97 20.02; Au 2.57 13.52 20.15; Au 1.91 3.89 20.21; Au 4.50 8.43 20.27; Au 4.56 2.73 20.30; Au 1.70 1.08 20.33; Au 4.28 5.54 20.43; Au 1.65 6.77 20.44; Au 1.88 9.60 20.44; Au 4.32 11.31 20.58"}}, "notes_on_the_results": {"doubts": ["In this stack, the top electrode's plane 1, counted from the film, rearranged, with atoms 0.5 Å (rms) from its crystal's sites."]}, "run_times": ["r²SCAN+rVV10 relaxation of the film's bulk crystal in VASP (12 atoms): 974 s on 32 vCPUs (AMD EPYC).", "r²SCAN+rVV10, PBEsol, LDA, RPBE, TASK band edges of the film's bulk crystal in VASP (12 atoms): 110 s on 32 vCPUs (AMD EPYC).", "HSE06 band edges of the film's bulk crystal in VASP (12 atoms): 2,856 s on 32 vCPUs (AMD EPYC).", "r²SCAN+rVV10 Berry phases and PBEsol optical permittivity of the film's bulk crystal in VASP (12 atoms): 1,084 s on 32 vCPUs (AMD EPYC).", "r²SCAN+rVV10 relaxation of an electrode's bulk crystal in VASP (4 atoms): 206 s on 16 vCPUs (AMD EPYC).", "search for an interface's structure with the learned potential PET-MAD, 2 runs (122 atoms): 527 to 661 s each on 32 vCPUs (AMD EPYC, Intel Xeon).", "first relaxation of a capacitor with the learned potential PET-MAD, 8 runs (158 to 194 atoms): 21 to 34 s each on 8 vCPUs (AMD EPYC, Intel Xeon).", "r²SCAN+rVV10 relaxation of a capacitor in VASP, with steps from PET-MAD, 9 runs (158 to 194 atoms): 1,959 to 6,562 s each on 32 vCPUs (AMD EPYC, Intel Xeon).", "r²SCAN+rVV10 single point of a capacitor in VASP, with Bader charges by critic2 (194 atoms): 1,910 s on 32 vCPUs (AMD EPYC).", "PBEsol, LDA, RPBE single points of a capacitor in VASP (194 atoms): 2,134 s on 32 vCPUs (AMD EPYC).", "PBEsol single point of a capacitor in VASP (194 atoms): 1,897 s on 32 vCPUs (Intel Xeon).", "r²SCAN+rVV10 single point of a capacitor with spin in VASP (194 atoms): 4,822 s on 32 vCPUs (AMD EPYC).", "TASK single point of a capacitor in VASP (194 atoms): 1,169 s on 32 vCPUs (Intel Xeon).", "r²SCAN+rVV10 band edges and Berry phase of a crystal that repeats the film's middle in VASP (12 atoms): 423 s on 32 vCPUs (AMD EPYC)."]}